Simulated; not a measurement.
{"formula": "YbCdSn", "space_group": "P-62m", "property": "orbital make-up of the electronic states", "method": {"name": "r²SCAN, with Löwdin's projections of the states", "program": "our DFT code", "known_error": "In our tests on 61 crystals, our DFT code and VASP agreed within 0.05 eV on a centre and 1 point on a share nine times in ten, but another choice of orbitals often changes a share by 10 to 60% of itself, and typically moves a centre by 0.1 eV, or by 0.3 for an early metal's d and 0.7 for a metal's p."}, "notes": ["Our DFT code projects the states on free atoms' orbitals, made orthogonal by Löwdin's method, and our own script averages over energy, so counts and shares are approximate.", "A shell's centre is the mean energy of the middle 80% of its filled states, over all its element's atoms, and its marks are the means around their 10% and 90% points. Its count includes its share of the bonds, so a formally empty shell has one too.", "In our tests against measurement (in arXiv:1505.05245 and arXiv:2007.11150), r²SCAN put the d states of Zn and Cd 1.6 to 3.2 eV too high.", "Energies are from the Fermi level, and states are counted down to −12 eV, or −17 for Yb 5d, Cd 4d, Sn 5s and Sn 5p. A shell may have gaps between its marks, so its centre is a mean and needn't be a level. Weight in a distant band can pull a mark far out, and the centre too.", "Densities of states are of both spins, and are converged to about 5%, except beside narrow peaks and in dips. Those at the Fermi level are averaged over about 0.1 eV, so beside a steep edge they take in its tail.", "The rest of the states lies in shells that aren't named, such as most elements' outer s, or in no orbital, as between the atoms. Most metals' empty p shells aren't projected on, so their neighbours' counts and shares take in part of that weight.", "The d shell of Yb is wide enough to take in part of the neighbours' states, so its weight in the filled states and at the Fermi level can be too high.", "These states are calculated without spin–orbit coupling, which would split Sn 5p and Yb 4f.", "The remaining notes are on the crystal's structure and ground state.", "r²SCAN binds trivalent Yb too weakly, by about 0.6 eV for each Yb atom beyond its usual error, and divalent YbCl₂ by 0.4, in our tests against measurement. It also puts Yb's filled 4f levels too high, which narrows the gap of a compound of divalent Yb or closes it."], "caution": "The crystal's structure or ground state is in some doubt; see the notes after the results.", "values": {"filled_shells": {"Yb 5d": {"electrons_per_atom": 1.9, "centre_eV": -3.59, "lower_mark_eV": -8.5, "upper_mark_eV": -1.0}, "Yb 4f": {"electrons_per_atom": 13.8, "centre_eV": -0.4, "lower_mark_eV": -0.5, "upper_mark_eV": -0.3}, "Cd 4d": {"electrons_per_atom": 9.9, "centre_eV": -9.75, "lower_mark_eV": -10.1, "upper_mark_eV": -9.5}, "Sn 5s": {"electrons_per_atom": 1.3, "centre_eV": -7.97, "lower_mark_eV": -10.1, "upper_mark_eV": -4.2}, "Sn 5p": {"electrons_per_atom": 3.4, "centre_eV": -2.71, "lower_mark_eV": -5.5, "upper_mark_eV": -1.3}}, "states_at_the_fermi_level_per_eV_per_atom": 0.17, "mean_states_per_eV_per_atom_in_ranges_from_the_fermi_level": {"−1.5 to 0 eV": 3.3, "−0.3 to 0 eV": 0.61, "0 to 0.3 eV": 0.35, "0 to 1.5 eV": 0.55}, "shares_at_the_fermi_level_percent": {"Yb 4f": 33, "Yb 5d": 22, "Sn 5p": 15, "Sn 5s": 4, "Cd 4d": 1, "the rest": 26}, "states_at_the_fermi_level_per_eV_per_atom_of_its_element": {"Yb 5d": 0.11, "Yb 4f": 0.17, "Cd 4d": 0.004, "Sn 5s": 0.02, "Sn 5p": 0.076}}, "structure": {"cell": {"a": 7.598, "c": 4.629}, "sites": [["Yb", "3f", 0.4238, 0, 0], ["Cd", "3g", 0.7497, 0, 0.5], ["Sn", "1a", 0, 0, 0], ["Sn", "2d", "1/3", "2/3", 0.5]], "relaxed_in": "r²SCAN", "starting_structure": "a calculated one from the Materials Project"}, "ground_state": {"method": "r²SCAN", "program": "our DFT code", "energy_above_hull_meV_per_atom": 0, "magnetic_order": "none"}, "notes_on_the_results": {"notes": ["Within 1.5 eV of the Fermi level the density of states, per eV and atom and averaged over about 0.1 eV, is highest (21.89) at −0.40 eV. It stays above half of that from −0.47 to −0.28 eV. Within 1.5 eV of the Fermi level it is lowest (0.10) at −0.75 eV.", "The remaining notes are on the crystal's structure and ground state.", "The ground state's bands, in r²SCAN, touch or overlap only slightly, and that functional can close a real gap.", "Spin–orbit coupling takes the ground state's density of states at the Fermi level from 0.17 to 0.51 per eV per atom. So large a change may come from a sharp peak, and is then unreliable."]}, "run_times": {"this_property": ["Our DFT code, r²SCAN single point with density of states (9 atoms, 288 k-points, 1,400-point k-mesh for the density of states): 48 s on 16 vCPUs (AMD EPYC)."]}}